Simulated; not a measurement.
{"material": "amorphous Nb₅₁Ti₂₇La₂₂ oxide", "family": "optical oxide films and glasses", "design": {"base": "Nb", "second": "Ti", "second_percent": 27, "third": "La", "third_percent": 22, "fourth": null, "fourth_percent": 0}, "nominal_atomic_percent": {"La": 7.0, "Nb": 16.22, "O": 68.2, "Ti": 8.59}, "method": "One cell of this glass, which learned potentials quenched from the melt and DFT then relaxed. One cell's values scatter about the glass's. Springs kept the hot anions from pairing. So fast a quench leaves more disorder than a real glass has, and the composition may really crystallise or unmix. VASP then calculated the cells in r²SCAN+rVV10 at one k-point, without spin. A cell counts as relaxed if no force is over 0.15 eV/Å. A learned potential proposes how the ions follow a strain or a field, and directions in which it slides are pinned. That can leave one cell's modulus a fifth too high. The moduli are Voigt's averages, an upper bound. Neighbours are counted within 1.32 times the cation's usual distance to its three nearest anions, and their means are over the cations. The mean bond length averages each kind of bond's median. The formation energy is from the elements' crystals and molecules, whose runs had their own cutoff and k-meshes, with no correction. The electrons' responses are plain r²SCAN's. The spectrum is of independent electrons on a finer mesh, with the empty bands raised by HSE06's shift. Tauc's line is fitted where α is 30,000 to 200,000 per cm, and no gap is given where it ends well below the cells' lowest transitions. The index is at 633 nm, from ε∞ in a finite field, with that spectrum's dispersion.", "check_against_measurements": {"summary": "Against measurements on dense films and bulk glasses of oxides and oxynitrides, this method's mean error, and its root-mean-square error in a change, were: density 1% low and 5% (45 cases); Young's modulus 18% low and 21% (29 cases); index 1% high and 3% (34 cases); dielectric constant κ 3% low and 37% (76 cases); Tauc gap 13% low and 23% (31 cases, and 1 with no value). Over amorphous materials of all sorts, they were 1% high and 2% for 50 bond lengths, and 1% high and 13% for 53 coordination numbers. No formation energy or thermal conductivity was compared.", "properties": {"density": {"bar": "met", "least_change_taken_as_resolved": "12%"}, "Young's modulus": {"bar": "missed, with an error in a change of 21% (23% among films), against a bar of 11% and 64% for predicting no change", "least_change_taken_as_resolved": "26%"}, "refractive index": {"bar": "missed, with an error in a change of 4.1% among films, against a bar of 3.5% and 19% for predicting no change", "least_change_taken_as_resolved": "7%"}, "dielectric constant κ": {"bar": "missed, with an error in a change of 37% (45% among films), against a bar of 15% and 90% for predicting no change", "least_change_taken_as_resolved": "57%"}, "Tauc gap": {"bar": "missed, with an error in a change of 23%, against a bar of 9% and 39% for predicting no change", "least_change_taken_as_resolved": "26%"}, "mean bond length": {"bar": "missed, with an error in a change of 2.7% among films, against a bar of 2% and 22% for predicting no change", "least_change_taken_as_resolved": "4%"}, "mean coordination number": {"bar": "missed, with an error in a change of 13% (15% among films), against a bar of 10% and 69% for predicting no change", "least_change_taken_as_resolved": "17%"}}}, "atoms_in_the_cell": {"La": 6, "Nb": 16, "O": 67, "Ti": 9}, "density_g_per_cm3": 4.667, "mean_coordination": 5.871, "mean_bond_length_angstrom": 2.083, "formation_energy_ev_per_atom": -3.153, "static_dielectric_constant": 29.389, "refractive_index": 2.193, "tauc_gap_ev": 4.239, "electronic_dielectric_constant": 4.575, "hse06_gap_between_levels_at_gamma_ev": 4.282, "failures": ["It gave no elastic constants. They came out unstable, which this method's noise can cause."], "structure_from_the_learned_potential": {"cubic_cell_side_angstrom": 11.08, "positions_angstrom": {"La": [[6.638, 3.768, 8.298], [8.496, 3.012, 4.009], [1.499, 10.947, 8.887], [0.95, 8.521, 1.062], [10.051, 7.726, 5.098], [10.099, 4.822, 8.502]], "Nb": [[0.793, 2.91, 5.379], [8.395, 7.568, 1.324], [2.868, 6.214, 5.122], [2.56, 3.629, 7.93], [6.379, 0.161, 5.267], [3.748, 8.833, 3.585], [4.712, 3.274, 5.465], [6.458, 10.775, 2.028], [9.863, 10.455, 3.238], [1.632, 7.444, 7.586], [9.158, 9.7, 9.471], [4.472, 9.043, 7.41], [6.892, 8.256, 4.121], [5.974, 0.565, 9.64], [6.897, 4.165, 0.582], [2.107, 4.997, 0.084]], "O": [[4.977, 1.237, 5.619], [10.08, 2.044, 5.772], [8.257, 8.54, 10.758], [11.038, 9.888, 4.607], [0.723, 3.834, 7.255], [11.061, 6.783, 3.29], [7.651, 7.324, 5.702], [8.332, 9.756, 4.274], [10.833, 9.47, 10.189], [8.636, 8.67, 7.982], [4.201, 0.936, 10.252], [7.825, 0.635, 6.371], [3.584, 9.448, 1.866], [7.983, 5.798, 8.014], [3.348, 3.975, 0.991], [0.293, 6.844, 8.613], [8.055, 2.681, 1.668], [1.148, 0.95, 6.109], [8.777, 4.182, 10.687], [9.794, 8.896, 2.067], [5.609, 9.995, 3.695], [6.022, 1.537, 8.157], [0.499, 10.74, 2.092], [10.488, 1.838, 0.569], [8.264, 0.059, 1.485], [10.158, 0.09, 8.285], [5.516, 10.018, 8.68], [0.84, 4.604, 1.633], [4.907, 0.963, 1.971], [5.736, 3.669, 1.963], [6.994, 0.993, 3.661], [5.586, 7.409, 7.789], [0.911, 9.254, 7.123], [9.908, 1.213, 3.168], [10.018, 6.634, 0.632], [2.688, 5.837, 7.042], [2.652, 2.959, 5.992], [3.551, 8.057, 5.807], [0.333, 4.525, 10.366], [7.376, 5.991, 1.082], [0.999, 7.056, 5.778], [4.48, 3.649, 7.386], [0.927, 2.464, 3.561], [2.745, 10.242, 4.305], [10.426, 4.334, 4.918], [6.995, 8.831, 2.082], [6.007, 9.442, 5.998], [8.846, 2.792, 8.127], [3.059, 8.316, 8.554], [2.809, 4.801, 9.405], [4.398, 5.164, 5.046], [9.598, 4.509, 2.47], [2.202, 2.111, 8.797], [8.235, 7.142, 3.339], [2.458, 1.426, 1.406], [2.615, 7.353, 3.452], [1.756, 4.815, 4.45], [6.916, 2.204, 10.619], [2.26, 10.213, 10.917], [6.551, 3.482, 5.561], [2.26, 6.767, 0.368], [5.263, 7.49, 3.793], [8.061, 0.13, 9.918], [3.203, 10.454, 7.022], [5.731, 10.432, 0.361], [3.883, 2.896, 3.762], [5.832, 4.607, 10.294]], "Ti": [[8.602, 1.587, 0.411], [0.606, 1.445, 1.952], [7.334, 7.383, 7.497], [3.581, 0.02, 0.672], [0.183, 5.063, 3.349], [1.644, 10.403, 5.762], [10.144, 4.803, 0.721], [9.288, 1.315, 7.229], [4.14, 2.688, 2.061]]}}, "structure_relaxed_by_dft": {"cubic_cell_side_angstrom": 11.08, "positions_angstrom": {"La": [[6.626, 3.779, 8.371], [8.436, 3.067, 4.024], [1.517, 10.974, 8.879], [0.96, 8.56, 1.072], [10.111, 7.786, 4.847], [10.084, 4.821, 8.499]], "Nb": [[0.801, 2.876, 5.414], [8.437, 7.536, 1.329], [2.869, 6.178, 5.091], [2.555, 3.673, 7.961], [6.404, 0.164, 5.265], [3.766, 8.848, 3.579], [4.701, 3.237, 5.519], [6.489, 10.762, 2.024], [9.856, 10.578, 3.182], [1.612, 7.438, 7.54], [9.189, 9.722, 9.494], [4.465, 8.997, 7.381], [6.901, 8.29, 4.126], [5.974, 0.536, 9.614], [6.83, 4.187, 0.64], [2.073, 4.916, 0.131]], "O": [[4.982, 1.209, 5.659], [10.063, 2.043, 5.772], [8.324, 8.599, 10.819], [11.03, 10.017, 4.561], [0.722, 3.863, 7.246], [0.097, 6.679, 3.149], [7.785, 7.385, 5.675], [8.313, 9.822, 4.211], [10.875, 9.473, 10.194], [8.632, 8.672, 8.044], [4.202, 0.94, 10.243], [7.834, 0.612, 6.403], [3.607, 9.458, 1.86], [7.986, 5.783, 7.966], [3.371, 3.971, 1.029], [0.284, 6.848, 8.583], [8.02, 2.704, 1.652], [1.128, 0.959, 6.229], [8.694, 4.193, 10.655], [9.848, 8.864, 2.164], [5.602, 10.017, 3.685], [6.03, 1.549, 8.156], [0.416, 10.867, 1.987], [10.432, 1.943, 0.521], [8.304, 0.071, 1.492], [10.174, 0.105, 8.317], [5.516, 10.015, 8.638], [0.791, 4.215, 1.623], [4.916, 0.964, 1.98], [5.727, 3.685, 2.067], [6.995, 1.015, 3.662], [5.629, 7.41, 7.735], [0.931, 9.259, 7.075], [9.9, 1.345, 3.133], [9.982, 6.551, 0.642], [2.685, 5.822, 7.019], [2.665, 2.939, 6.042], [3.572, 8.052, 5.8], [0.288, 4.527, 10.372], [7.328, 6.024, 1.059], [0.996, 7.046, 5.727], [4.476, 3.663, 7.435], [1.011, 2.353, 3.638], [2.72, 10.23, 4.288], [10.451, 4.29, 4.872], [6.995, 8.835, 2.09], [6.045, 9.42, 5.95], [8.836, 2.79, 8.133], [3.055, 8.294, 8.52], [2.772, 4.849, 9.444], [4.398, 5.126, 5.041], [9.561, 4.525, 2.476], [2.155, 2.166, 8.848], [8.242, 7.129, 3.305], [2.46, 1.448, 1.403], [2.654, 7.352, 3.46], [1.778, 4.771, 4.428], [6.879, 2.216, 10.624], [2.28, 10.223, 10.914], [6.547, 3.454, 5.614], [2.132, 6.659, 0.542], [5.285, 7.497, 3.823], [8.056, 0.148, 9.918], [3.219, 10.449, 7.001], [5.754, 10.446, 0.354], [3.871, 2.834, 3.818], [5.726, 4.571, 10.371]], "Ti": [[8.567, 1.619, 0.374], [0.6, 1.592, 1.914], [7.385, 7.387, 7.456], [3.593, 0.044, 0.668], [0.212, 4.952, 3.295], [1.653, 10.433, 5.769], [10.081, 4.682, 0.701], [9.295, 1.317, 7.237], [4.141, 2.667, 2.115]]}}, "run_times": ["melt and quench on the learned potential PET-MAD-S 1.6 (with VASP's single points, to correct its pressure), 6 runs (98 to 104 atoms): 8,110 to 8,867 s each on 4 vCPUs (AMD EPYC).", "r²SCAN+rVV10 relaxation in VASP, 6 runs (98 to 104 atoms): 389 to 2,774 s each on 16 vCPUs (AMD EPYC, Intel Xeon).", "r²SCAN response to a field in VASP, 4 runs (98 to 104 atoms): 3,684 to 5,912 s each on 16 vCPUs (AMD EPYC, Intel Xeon).", "r²SCAN response to a field in VASP (again, by damped steps, as the Born charges had missed their sum rule), 4 runs (98 to 104 atoms): 3,145 to 7,199 s each on 16 vCPUs (AMD EPYC, Intel Xeon).", "r²SCAN+rVV10 force constants in VASP, 4 runs (98 to 104 atoms): 823 to 1,535 s each on 16 vCPUs (AMD EPYC, Intel Xeon).", "r²SCAN+rVV10 elastic constants in VASP, 5 runs (98 to 104 atoms): 1,203 to 3,418 s each on 16 vCPUs (AMD EPYC, Intel Xeon).", "HSE06 levels in VASP, 4 runs (98 to 104 atoms): 333 to 599 s each on 16 vCPUs (AMD EPYC, Intel Xeon).", "r²SCAN optical spectrum in VASP, 4 runs (98 to 104 atoms): 897 to 1,058 s each on 16 vCPUs (AMD EPYC, Intel Xeon).", "r²SCAN+rVV10 elastic constants in VASP, with no result: 1,438 s on 16 vCPUs (Intel Xeon)."]}